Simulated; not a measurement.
{"formula": "CuF2·2H2O", "space_group": "C2/m", "property": "effective masses", "method": {"name": "r²SCAN+rVV10 without spin–orbit coupling or phonons, as the bare bands' conductivity masses, averaged over each edge's carriers at 300 K", "program": "The DFT code and BoltzTraP2 26.3.1"}, "notes": ["A carrier's mass is the harmonic mean over directions.", "The distance to the next band is the least at one k-point, among the states within 0.1 eV of the edge.", "The moments are held in their order, which a real crystal may have lost at 300 K. Another order, even of nearly the same energy, can halve or double a heavy mass.", "Values are capped at 50 mₑ. A heavier mass is only rough, and the interpolation's noise can make it far too light.", "The remaining notes are on the crystal's structure and ground state.", "Without a U, the gap in r²SCAN+rVV10 of a compound with moments on an open d shell can be several times too narrow.", "r²SCAN+rVV10 can choose the wrong magnetic order, or give one to a crystal that really has none."], "caution": "Some of these results are doubtful; see the notes after them.", "structure": {"cell": {"a": 6.39, "b": 7.34, "c": 3.228, "beta": 106.76}, "sites": [["Cu", "2a", 0, 0, 0], ["O", "4g", 0, 0.2604, 0], ["H", "8j", 0.1063, 0.3375, 0.2066], ["F", "4i", 0.2355, 0, 0.5228]], "relaxed_in": "r²SCAN+rVV10", "starting_structure": "a calculated one from the Materials Project"}, "values": {"electron_mass_mₑ": 25, "electron_masses_by_direction_mₑ": {"along b": 15, "at 30° from the normal to the ab plane": 24, "at 7° from [10−1]": "over 50"}, "electron_density_of_states_mass_mₑ": 21, "effective_density_of_conduction_states_at_300_K_per_cm3": 2.4e+21, "distance_to_the_next_conduction_band_of_its_spin_eV": 2.74, "hole_mass_mₑ": 18, "hole_masses_by_direction_mₑ": {"at 5° from c": 6.7, "at 5° from the normal to the bc plane": "over 50", "along b": "over 50"}, "hole_density_of_states_mass_mₑ": 15, "effective_density_of_valence_states_at_300_K_per_cm3": 1.5e+21, "distance_to_the_next_valence_band_of_its_spin_eV": 0.33}, "ground_state": {"method": "r²SCAN+rVV10", "program": "dft", "energy_above_hull_meV_per_atom": 0, "magnetic_order": "antiferromagnetic"}, "notes_on_the_results": {"notes": ["Electrons: 14.6 mₑ along b, 23.6 at 30° from the normal to the ab plane and 130 at 7° from [10−1], with a harmonic mean of 25.3. Their density-of-states mass, with all bands and valleys, is 20.7 mₑ. At the edge's own wavevector, the next band of its spin lies 4.39 eV higher. Among the states within 0.1 eV of the edge, that vertical distance falls to about 2.74 eV.", "Holes: 6.67 mₑ at 5° from c, 57 at 5° from the normal to the bc plane and 770 along b, with a harmonic mean of 17.8. Their density-of-states mass, with all bands and valleys, is 15.4 mₑ. At the edge's own wavevector, the next band of its spin lies 0.62 eV lower. Among the states within 0.1 eV of the edge, that vertical distance falls to about 0.33 eV.", "HSE06 puts a band edge in another valley, so the masses may differ from these.", "The gap of these bands, 1.95 eV, is well under HSE06's, 5.28, but HSE06 can overstate the gaps of such compounds, so either may be the nearer.", "The magnetic cell is twice as large as the crystal's primitive cell. That folds the bands, so the next band can be the same one, brought from another wavevector."], "on_the_method": {"known_error": "We have no test on magnets or on crystals of molecules or on bands as narrow as its electrons' and holes', whose masses depend strongly on the functional, and whose real carriers often hop as small polarons."}}, "run_times": {"this_property": ["r²SCAN+rVV10 single point with band energies, 4 runs (18 atoms, 252 k-points, spin-polarised): from 14 s to 19 s (both of those: bands at 320 k-points) on 16 vCPUs (AMD EPYC), summing to 64 s.", "BoltzTraP2, band interpolation and Boltzmann transport (18 atoms, 6 bands, 245 irreducible k-points): 5 s on 4 vCPUs (AMD EPYC).", "Together these used 17 vCPU-minutes."]}}